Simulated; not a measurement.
{"formula": "RbY3F10", "space_group": "Fm-3m", "property": "infrared spectrum", "method": {"name": "r²SCAN, from the harmonic vibrations at Γ and the Born charges", "program": "dft", "known_error": "In our tests of r²SCAN on 200 measured infrared and Raman lines of 41 crystals, half of the frequencies were within 1.6% and nine in ten within 7%, soft ones worst, but no intensity was compared with a measurement."}, "notes": ["Only a few kinds of bond are examined in naming a mode's motion, so it may also stretch others.", "The lines are at their harmonic, transverse frequencies. Stability away from Γ wasn't calculated. Intensities are areas, averaged over directions and for a mole of the formula as it's written. A relative one has the largest as 100, and is null where symmetry forbids the line. Only the main shares of the kinetic energy are given.", "The remaining notes are on the crystal's structure and ground state.", "The gap of a halide in r²SCAN is typically 25 to 35% too narrow, by our tests."], "values": {"infrared_active_lines": 7, "strongest_line_cm-1": 291, "its_intensity_km_per_mol": 1173, "total_intensity_km_per_mol": 4141, "highest_polar_longitudinal_frequency_cm-1": 543, "lines": [{"frequency_cm-1": 75, "symmetry": "T1g", "relative_intensity": null, "raman_active": false, "kinetic_energy": "Y 59%, F 41%"}, {"frequency_cm-1": 77, "symmetry": "T2g", "relative_intensity": null, "raman_active": true, "kinetic_energy": "Rb 92%"}, {"frequency_cm-1": 90, "symmetry": "T1u", "relative_intensity": 6, "raman_active": false, "kinetic_energy": "Rb 82%"}, {"frequency_cm-1": 115, "symmetry": "T2u", "relative_intensity": null, "raman_active": false, "kinetic_energy": "F 71%, Y 29%"}, {"frequency_cm-1": 140, "symmetry": "Eg", "relative_intensity": null, "raman_active": true, "kinetic_energy": "Y 93%"}, {"frequency_cm-1": 148, "symmetry": "Eu", "relative_intensity": null, "raman_active": false, "kinetic_energy": "F 100%"}, {"frequency_cm-1": 158, "symmetry": "T1g", "relative_intensity": null, "raman_active": false, "kinetic_energy": "F 75%, Y 25%"}, {"frequency_cm-1": 167, "symmetry": "T2g", "relative_intensity": null, "raman_active": true, "kinetic_energy": "F 63%, Y 35%"}, {"frequency_cm-1": 174, "symmetry": "T1u", "relative_intensity": 63, "raman_active": false, "kinetic_energy": "F 65%, Y 35%"}, {"frequency_cm-1": 181, "symmetry": "A2u", "relative_intensity": null, "raman_active": false, "kinetic_energy": "F 100%"}, {"frequency_cm-1": 193, "symmetry": "T2g", "relative_intensity": null, "raman_active": true, "kinetic_energy": "F 92%"}, {"frequency_cm-1": 202, "symmetry": "T2u", "relative_intensity": null, "raman_active": false, "kinetic_energy": "Y 65%, F 35%"}, {"frequency_cm-1": 225, "symmetry": "Eg", "relative_intensity": null, "raman_active": true, "kinetic_energy": "F 100%"}, {"frequency_cm-1": 242, "symmetry": "T1u", "relative_intensity": 62, "raman_active": false, "kinetic_energy": "F 73%, Y 25%"}, {"frequency_cm-1": 243, "symmetry": "Eu", "relative_intensity": null, "raman_active": false, "kinetic_energy": "F 100%", "motion": "stretches Y–F"}, {"frequency_cm-1": 249, "symmetry": "T1g", "relative_intensity": null, "raman_active": false, "kinetic_energy": "F 94%", "motion": "stretches Y–F"}, {"frequency_cm-1": 254, "symmetry": "T1u", "relative_intensity": 4, "raman_active": false, "kinetic_energy": "F 99%"}, {"frequency_cm-1": 272, "symmetry": "A1g", "relative_intensity": null, "raman_active": true, "kinetic_energy": "Y 65%, F 35%"}, {"frequency_cm-1": 276, "symmetry": "T2g", "relative_intensity": null, "raman_active": true, "kinetic_energy": "F 97%"}, {"frequency_cm-1": 291, "symmetry": "T1u", "relative_intensity": 100, "raman_active": false, "kinetic_energy": "Y 74%, F 25%"}, {"frequency_cm-1": 309, "symmetry": "A1g", "relative_intensity": null, "raman_active": true, "kinetic_energy": "F 69%, Y 31%"}, {"frequency_cm-1": 316, "symmetry": "A2u", "relative_intensity": null, "raman_active": false, "kinetic_energy": "F 100%"}, {"frequency_cm-1": 322, "symmetry": "T2g", "relative_intensity": null, "raman_active": true, "kinetic_energy": "F 64%, Y 36%", "motion": "stretches Y–F"}, {"frequency_cm-1": 346, "symmetry": "T1u", "relative_intensity": 57, "raman_active": false, "kinetic_energy": "F 96%", "motion": "stretches Y–F"}, {"frequency_cm-1": 346, "symmetry": "T2u", "relative_intensity": null, "raman_active": false, "kinetic_energy": "F 99%", "motion": "stretches Y–F"}, {"frequency_cm-1": 352, "symmetry": "A2g", "relative_intensity": null, "raman_active": false, "kinetic_energy": "F 100%", "motion": "stretches Y–F"}, {"frequency_cm-1": 355, "symmetry": "A1g", "relative_intensity": null, "raman_active": true, "kinetic_energy": "F 96%"}, {"frequency_cm-1": 355, "symmetry": "T2g", "relative_intensity": null, "raman_active": true, "kinetic_energy": "F 80%, Y 19%"}, {"frequency_cm-1": 371, "symmetry": "Eg", "relative_intensity": null, "raman_active": true, "kinetic_energy": "F 93%", "motion": "stretches Y–F"}, {"frequency_cm-1": 391, "symmetry": "T2u", "relative_intensity": null, "raman_active": false, "kinetic_energy": "F 95%", "motion": "stretches Y–F"}, {"frequency_cm-1": 395, "symmetry": "T1g", "relative_intensity": null, "raman_active": false, "kinetic_energy": "F 90%", "motion": "stretches Y–F"}, {"frequency_cm-1": 484, "symmetry": "T1u", "relative_intensity": 61, "raman_active": false, "kinetic_energy": "F 98%", "motion": "stretches Y–F"}, {"frequency_cm-1": 491, "symmetry": "Eg", "relative_intensity": null, "raman_active": true, "kinetic_energy": "F 99%", "motion": "stretches Y–F"}]}, "structure": {"cell": {"a": 11.589}, "sites": [["Rb", "8c", 0.25, 0.25, 0.25], ["Y", "24e", 0.2599, 0, 0], ["F", "32f", 0.3893, 0.3893, 0.3893], ["F", "48h", 0, 0.1655, 0.1655]], "relaxed_in": "r²SCAN", "starting_structure": "a calculated one from the Materials Cloud three-dimensional crystals database, as copied in the data set Massive Atomic Diversity"}, "ground_state": {"method": "r²SCAN", "program": "dft", "energy_above_hull_meV_per_atom": 0, "magnetic_order": "none"}, "notes_on_the_results": {"notes": ["By symmetry, the optical modes are 3A1g + 4Eg + 6T2g, seen in Raman spectra alone; 7T1u, seen in infrared spectra alone; and A2g + 2A2u + 2Eu + 4T1g + 4T2u, seen in neither.", "The Born charges, as means over directions and each element's atoms, are 1.26 for Rb, 3.72 for Y and −1.24 for F. A line's dipole needn't follow from the mean Born charges, since their principal values run from −2.05 to −0.81 for F. A flat surface's strongest phonon polariton, at which the permittivity is −1, lies at 518 cm⁻¹, and most of its motion is that of lines of higher frequency than the one at 291 cm⁻¹."]}, "run_times": {"this_property": ["r²SCAN DFPT Γ-point phonons, permittivity and Born charges with their ground state (28 atoms, 3×3×3 k-mesh, further k-points of its own for the field's response): 36 s on 16 vCPUs (AMD EPYC)."]}}